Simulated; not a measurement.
{"formula": "CoRhPd", "space_group": "P3m1", "property": "magnetic ground state among collinear orders", "method": {"name": "r²SCAN", "program": "dft", "known_error": "On metals of V to Ni other than oxides and halides in our tests, it told rightly whether a magnet has a net moment or is an antiferromagnet in 82 of 96, made strong magnets' net moments 14% too large on average, and gave moments to 13 of 22 that have no magnetic order. Its competing phases and elements may have used any of our builds. Put on one zero, their energies agreed within 0.13 meV per atom in nine of ten, but about one magnetic run in fifty ended in another state."}, "notes": ["The moments are spins alone, and a site's is that within a sphere whose radius is about 0.4 of its atom's shortest bond.", "Moments that are too large can reverse the polarisation's sign, as they do in iron.", "r²SCAN puts the magnetic metals Cr, Fe and Co too low in energy beside many of their compounds, so one that has been made can seem unstable, most of all where that element is among its competing phases.", "In our tests r²SCAN made most magnetic metals' net moments too large, a few by over half. A weak moment can be several times too large, and even a large one may not be real."], "caution": "Some of these results are doubtful; see the notes after them.", "structure": {"cell": {"a": 2.677, "c": 6.5}, "sites": [["Co", "1a", 0, 0, 0], ["Rh", "1b", "1/3", "2/3", 0.3105], ["Pd", "1c", "2/3", "1/3", 0.673]], "relaxed_in": "r²SCAN", "starting_structure": "a calculated one from the Alexandria database"}, "values": {"magnetic_order": "ferromagnetic", "kind_of_order_is_decided_in_this_method": true, "net_moment_μB_per_formula_unit": 3.26, "magnetisation_T": 0.94, "site_moments_μB": {"Co": 2.26, "Rh": 0.79, "Pd": 0.36}, "spin_polarisation_at_fermi_level_percent": -47, "list_of_orders": [{"order": "parallel spins", "energy_meV_per_magnetic_atom": 0}, {"order": "spins opposed in none of the Co–Rh pairs at 2.54 Å, none of the Co–Co pairs at 2.68 Å, none of the Co–Rh pairs at 3.69 Å and all at 4.74 Å", "energy_meV_per_magnetic_atom": 23}, {"order": "spins opposed in 1/6 of the Co–Rh pairs at 2.54 Å, 1/3 of the Co–Co pairs at 2.68 Å, half of the Co–Rh pairs at 3.69 Å and 1/3 at 4.74 Å (0.3 to 0.6 μB on Rh)", "energy_meV_per_magnetic_atom": 173}]}, "ground_state": {"method": "r²SCAN", "program": "dft", "energy_above_hull_meV_per_atom": 61}, "notes_on_the_results": {"notes": ["By their coarse meshes of k-points, the list's energies can be several meV off.", "The polarisation is averaged over about 0.1 eV, and is negative since it favours the minority spin.", "This is the lowest state found from 13 collinear starts. The list's distances and energies, per Co, are from rougher runs with fewer k-points, on the structure relaxed from parallel spins. With the two compared states relaxed and with the full k-points, the best other state lies 23 meV per Co higher. The list leaves out further states, from +229 up.", "The ground state leaves out spin–orbit coupling, which is strong on Rh, and can change or remove the moments, and with them the order and any gap."]}}